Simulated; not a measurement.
{"formula": "Na4Ni5(PO4)2(P2O7)2", "space_group": "P2_1/c", "property": "magnetic ground state among collinear orders", "method": {"name": "r²SCAN+U (U = 2.4 eV on Ni)", "program": "dft", "known_error": "On oxides and halides with a U in our tests, it told rightly whether a magnet has a net moment or is an antiferromagnet in 158 of 184, missed measured ordered moments by 0.3 μB on average, and gave an order to 10 of 11 that really have none. Its competing phases and elements may have used any of our builds. Put on one zero, their energies agreed within 0.13 meV per atom in nine of ten, but about one magnetic run in fifty ended in another state."}, "notes": ["The moments are spins alone, and a site's is that within a sphere whose radius is about 0.4 of its atom's shortest bond.", "A label such as Ni1 counts that element's sites, in the structure's order.", "In our tests on oxides of divalent Mn or Ni, the gap in r²SCAN with a U was mostly too narrow, by up to 1.8 eV."], "caution": "Some of these results are doubtful; see the notes after them.", "structure": {"cell": {"a": 12.529, "b": 6.59, "c": 10.564, "beta": 103.81}, "sites": [["Na", "4e", 0.1583, 0.0905, 0.5437], ["Na", "4e", 0.3512, 0.5189, 0.8624], ["Ni", "2a", 0, 0, 0], ["Ni", "4e", 0.1331, 0.7395, 0.2821], ["Ni", "4e", 0.3325, 0.5095, 0.3036], ["P", "4e", 0.0851, 0.2359, 0.2739], ["P", "4e", 0.2557, 0.6125, 0.567], ["P", "4e", 0.4177, 0.2029, 0.0907], ["O", "4e", 0.001, 0.2133, 0.1392], ["O", "4e", 0.0062, 0.2298, 0.8662], ["O", "4e", 0.1555, 0.048, 0.3195], ["O", "4e", 0.1596, 0.0809, 0.766], ["O", "4e", 0.167, 0.0453, 0.0471], ["O", "4e", 0.2421, 0.7251, 0.1655], ["O", "4e", 0.2692, 0.7046, 0.4383], ["O", "4e", 0.3558, 0.1275, 0.6395], ["O", "4e", 0.3704, 0.509, 0.6356], ["O", "4e", 0.3908, 0.2013, 0.9421], ["O", "4e", 0.4615, 0.6995, 0.3443]], "relaxed_in": "r²SCAN+U (U = 2.4 eV on Ni)", "starting_structure": "a calculated one from the Materials Project"}, "values": {"magnetic_order": "ferrimagnetic", "kind_of_order_is_decided_in_this_method": false, "net_moment_μB_per_formula_unit": 2.0, "magnetisation_T": 0.055, "site_moments_μB": {"Ni1": 1.73, "Ni2": [1.72, -1.72], "Ni3": [1.73, -1.73], "O1": [0.07, -0.01], "O2": [0.07, -0.01], "O3": [0.03, -0.03], "O4": [0.05, -0.05], "O6": [0.04, -0.04], "O7": [0.05, -0.05]}, "list_of_orders": [{"order": "spins opposed in none of the Ni2–Ni3 pairs at 2.89 Å, none of the Ni1–Ni2 pairs at 3.50 Å, all at 3.52 Å, all of the Ni3–Ni3 pairs at 5.15 Å and all of the Ni1–Ni1 pairs at 6.23 Å", "energy_meV_per_magnetic_atom": -2.2}, {"order": "spins opposed in none of the Ni2–Ni3 pairs at 2.89 Å, half of the Ni1–Ni2 pairs at 3.50 Å, half at 3.52 Å, all of the Ni3–Ni3 pairs at 5.15 Å and all of the Ni1–Ni1 pairs at 6.23 Å", "energy_meV_per_magnetic_atom": -1.9}, {"order": "spins opposed in none of the Ni2–Ni3 pairs at 2.89 Å, all of the Ni1–Ni2 pairs at 3.50 Å, none at 3.52 Å, all of the Ni3–Ni3 pairs at 5.15 Å and all of the Ni1–Ni1 pairs at 6.23 Å", "energy_meV_per_magnetic_atom": -1.9}, {"order": "the ground state's order (spins opposed in none of the Ni2–Ni3 pairs at 2.89 Å, half of the Ni1–Ni2 pairs at 3.50 Å, half at 3.52 Å, all of the Ni3–Ni3 pairs at 5.15 Å and none of the Ni1–Ni1 pairs at 6.23 Å)", "energy_meV_per_magnetic_atom": -1.8}, {"order": "spins opposed in all of the Ni2–Ni3 pairs at 2.89 Å, none of the Ni1–Ni2 pairs at 3.50 Å, all at 3.52 Å, none of the Ni3–Ni3 pairs at 5.15 Å and all of the Ni1–Ni1 pairs at 6.23 Å", "energy_meV_per_magnetic_atom": -0.4}, {"order": "parallel spins", "energy_meV_per_magnetic_atom": 0}]}, "ground_state": {"method": "r²SCAN+U", "program": "dft", "energy_above_hull_meV_per_atom": 0}, "notes_on_the_results": {"notes": ["By their coarse meshes of k-points, the list's energies can be several meV off.", "The magnetic order is undecided, since the lowest states are too close to rank with confidence. One of them has opposed spins and no net moment, and the values are for another. Spins are parallel out to 2.89 Å, and opposed in half of the Ni1–Ni2 pairs at 3.50 Å and in half at 3.52 Å.", "No state is clearly lower than this one, of those found from 73 collinear starts. The list's distances and energies, per Ni, are from rougher runs with fewer k-points, on the structure relaxed from parallel spins. With the full k-points, and relaxed only where that promised a gain, this state lies 1.8 meV per Ni below parallel spins. Relaxing this order promised next to no gain, so its structure is the one to which the parallel start relaxed. The gap depends on the order: in r²SCAN+U and on the same k-points, another state, with opposed spins and no net moment, has a gap that is 0.10 eV wider. The list leaves out further states, from −1.8 up."]}}